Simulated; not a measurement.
{"material": "amorphous Lu₀.₆B₀.₄O₁.₅ on GaN", "family": "amorphous insulators on GaN and silicon carbide", "design": {"channel": "GaN", "host": "Lu", "guest": "B", "share": 0.4, "nitrogen": 0}, "what": "one periodic stack of amorphous Lu₀.₆B₀.₄O₁.₅ and GaN(0001), with two interfaces", "formula": "Ga120Lu28B18H18N120O78", "method": "Quenched from the melt with the learned potential PET-MAD, and partly relaxed in r²SCAN with the channel's inner planes held. The barriers use this stack's line-up, HSE06 edges for the channel, and dielectric-dependent PBE0 edges for the vibrating glass. The channel is two mirrored halves, whose backs are capped with hydrogen and face each other across a gap.", "check_against_measurements": {"summary": "Barriers for holes were compared with 18 photoemission values from three groups, mostly of simple oxides on GaN. A change of insulator within one group's values was 0.63 eV off, against 1.03 eV for predicting no change, but among the metal oxides alone it was hardly better than predicting no change. Barriers for electrons failed the same check (1.6 eV off, no better than no change), and oxynitrides, the interface's own dipole and the other properties are unchecked.", "properties": {"barrier for holes": {"bar": "missed, with an error in a change of 0.63 eV, where 0.5 was allowed and predicting no change gives 1.03", "least_change_taken_as_resolved": "0.65 eV"}}, "failed": {"barrier for electrons": "an error in a change of 1.63 eV, against a bar of 0.50 and 1.60 for predicting no change"}}, "known_limit": "Against 12 measured cases on GaN and SiC, ten of this method's conduction edges were within about 0.8 eV, as often high as low. MgO's was about 3 eV too low, and that of an oxide of Al and Ti 1.5 eV too high. So a change in the barrier for electrons between insulators was no better than predicting none.", "caveats": ["By our own rule, a cell is partly crystallised if its cations' strongest Bragg peak is over half a perfect crystal's. Glassy ones have 0.15 to 0.4 of it, and some lie between.", "The hybrid's gaps of these glasses can miss those of real films by about 2 eV either way. Silica's is 9.9 eV against a measured 8.9 (Afanas'ev and Stesmans, 2000), and MgO's barriers on GaN are 2.3 eV for holes and 0.1 for electrons, against a measured 1.2 and 2.8 (Supardan and colleagues, 2019)."], "quench_ps": 13.8, "partly_crystallised": false, "strongest_bragg_peak_of_the_cations": 0.185, "barriers_ev": {"electrons": 2.688, "holes": 0.95}, "r2scan_gap_at_one_k_point_ev": 2.267, "largest_force_left_ev_angstrom": 0.071, "structure_from_learned_potential": {"lattice_angstrom": [[9.567, 5.524, 0.0], [-9.567, 5.524, 0.0], [0.0, 0.0, 44.023]], "sites_fractional": [["Ga", 0.9999, 0.4984, 0.6371], ["Ga", 0.1599, 0.8259, 0.6363], ["Ga", 0.0153, 0.9995, 0.6332], ["Ga", 0.1675, 0.3336, 0.6364], ["Ga", 0.3359, 0.6733, 0.6342], ["Ga", 0.3371, 0.1659, 0.6397], ["Ga", 0.4953, 0.4997, 0.6415], ["Ga", 0.6649, 0.8312, 0.635], ["Ga", 0.499, 0.0003, 0.6336], ["Ga", 0.6684, 0.3425, 0.6422], ["Ga", 0.8272, 0.6777, 0.6338], ["Ga", 0.8287, 0.1575, 0.6365], ["N", 0.1644, 0.6637, 0.622], ["N", 0.3274, 0.9964, 0.6234], ["N", 0.1762, 0.1718, 0.6223], ["N", 0.3332, 0.5029, 0.6235], ["N", 0.5022, 0.8364, 0.62], ["N", 0.501, 0.336, 0.6252], ["N", 0.6538, 0.6604, 0.6213], ["N", 0.8408, 0.997, 0.6226], ["N", 0.6677, 0.1733, 0.6244], ["N", 0.834, 0.5059, 0.6245], ["N", 0.0013, 0.8305, 0.6194], ["N", 0.9957, 0.329, 0.6232], ["Ga", 0.1659, 0.6662, 0.5778], ["Ga", 0.3316, 1.0, 0.5784], ["Ga", 0.1691, 0.1681, 0.5779], ["Ga", 0.3347, 0.5004, 0.5787], ["Ga", 0.5004, 0.8335, 0.5767], ["Ga", 0.5008, 0.3345, 0.58], ["Ga", 0.6637, 0.6649, 0.5777], ["Ga", 0.8343, 0.9995, 0.5779], ["Ga", 0.6674, 0.1692, 0.5788], ["Ga", 0.8329, 0.5, 0.5792], ["Ga", 0.0002, 0.8326, 0.5764], ["Ga", 0.9997, 0.3329, 0.5784], ["N", 0.0, 0.5, 0.5638], ["N", 0.1667, 0.8333, 0.5638], ["N", 0.0, 0.0, 0.5638], ["N", 0.1667, 0.3333, 0.5638], ["N", 0.3333, 0.6667, 0.5638], ["N", 0.3333, 0.1667, 0.5638], ["N", 0.5, 0.5, 0.5638], ["N", 0.6667, 0.8333, 0.5638], ["N", 0.5, 0.0, 0.5638], ["N", 0.6667, 0.3333, 0.5638], ["N", 0.8333, 0.6667, 0.5638], ["N", 0.8333, 0.1667, 0.5638], ["Ga", 0.0, 0.5, 0.5194], ["Ga", 0.1667, 0.8333, 0.5194], ["Ga", 0.0, 0.0, 0.5194], ["Ga", 0.1667, 0.3333, 0.5194], ["Ga", 0.3333, 0.6667, 0.5194], ["Ga", 0.3333, 0.1667, 0.5194], ["Ga", 0.5, 0.5, 0.5194], ["Ga", 0.6667, 0.8333, 0.5194], ["Ga", 0.5, 0.0, 0.5194], ["Ga", 0.6667, 0.3333, 0.5194], ["Ga", 0.8333, 0.6667, 0.5194], ["Ga", 0.8333, 0.1667, 0.5194], ["N", 0.1667, 0.6667, 0.5048], ["N", 0.3333, 1.0, 0.5048], ["N", 0.1667, 0.1667, 0.5048], ["N", 0.3333, 0.5, 0.5048], ["N", 0.5, 0.8333, 0.5048], ["N", 0.5, 0.3333, 0.5048], ["N", 0.6667, 0.6667, 0.5048], ["N", 0.8333, 1.0, 0.5048], ["N", 0.6667, 0.1667, 0.5048], ["N", 0.8333, 0.5, 0.5048], ["N", 0.0, 0.8333, 0.5048], ["N", 1.0, 0.3333, 0.5048], ["Ga", 0.1667, 0.6667, 0.4604], ["Ga", 0.3333, 1.0, 0.4604], ["Ga", 0.1667, 0.1667, 0.4604], ["Ga", 0.3333, 0.5, 0.4604], ["Ga", 0.5, 0.8333, 0.4604], ["Ga", 0.5, 0.3333, 0.4604], ["Ga", 0.6667, 0.6667, 0.4604], ["Ga", 0.8333, 1.0, 0.4604], ["Ga", 0.6667, 0.1667, 0.4604], ["Ga", 0.8333, 0.5, 0.4604], ["Ga", 0.0, 0.8333, 0.4604], ["Ga", 1.0, 0.3333, 0.4604], ["N", 0.0, 0.5, 0.4458], ["N", 0.1667, 0.8333, 0.4458], ["N", 0.0, 0.0, 0.4458], ["N", 0.1667, 0.3333, 0.4458], ["N", 0.3333, 0.6667, 0.4458], ["N", 0.3333, 0.1667, 0.4458], ["N", 0.5, 0.5, 0.4458], ["N", 0.6667, 0.8333, 0.4458], ["N", 0.5, 0.0, 0.4458], ["N", 0.6667, 0.3333, 0.4458], ["N", 0.8333, 0.6667, 0.4458], ["N", 0.8333, 0.1667, 0.4458], ["Ga", 0.0, 0.5, 0.4014], ["Ga", 0.1667, 0.8333, 0.4014], ["Ga", 0.0, 0.0, 0.4014], ["Ga", 0.1667, 0.3333, 0.4014], ["Ga", 0.3333, 0.6667, 0.4014], ["Ga", 0.3333, 0.1667, 0.4014], ["Ga", 0.5, 0.5, 0.4014], ["Ga", 0.6667, 0.8333, 0.4014], ["Ga", 0.5, 0.0, 0.4014], ["Ga", 0.6667, 0.3333, 0.4014], ["Ga", 0.8333, 0.6667, 0.4014], ["Ga", 0.8333, 0.1667, 0.4014], ["N", 0.1667, 0.6667, 0.3868], ["N", 0.3333, 1.0, 0.3868], ["N", 0.1667, 0.1667, 0.3868], ["N", 0.3333, 0.5, 0.3868], ["N", 0.5, 0.8333, 0.3868], ["N", 0.5, 0.3333, 0.3868], ["N", 0.6667, 0.6667, 0.3868], ["N", 0.8333, 1.0, 0.3868], ["N", 0.6667, 0.1667, 0.3868], ["N", 0.8333, 0.5, 0.3868], ["N", 0.0, 0.8333, 0.3868], ["N", 1.0, 0.3333, 0.3868], ["H", 0.3333, 1.0, 0.3637], ["H", 0.1667, 0.1667, 0.3637], ["H", 0.3333, 0.5, 0.3637], ["H", 0.5, 0.8333, 0.3637], ["H", 0.6667, 0.6667, 0.3637], ["H", 0.6667, 0.1667, 0.3637], ["H", 0.8333, 0.5, 0.3637], ["H", 0.0, 0.8333, 0.3637], ["H", 1.0, 0.3333, 0.3637], ["Ga", 0.9991, 0.5068, 0.0011], ["Ga", 0.1766, 0.8421, 0.9988], ["Ga", 0.995, 0.0067, 0.0011], ["Ga", 0.1711, 0.3431, 0.9968], ["Ga", 0.3393, 0.6717, 0.001], ["Ga", 0.3272, 0.1676, 0.0016], ["Ga", 0.5077, 0.4976, 0.0], ["Ga", 0.6615, 0.8254, 0.9995], ["Ga", 0.5038, 0.0009, 0.0012], ["Ga", 0.6639, 0.3303, 0.0023], ["Ga", 0.8381, 0.6683, 0.0005], ["Ga", 0.837, 0.1701, 0.0035], ["N", 0.168, 0.6712, 0.0143], ["N", 0.3378, 0.0055, 0.0153], ["N", 0.1607, 0.1726, 0.0144], ["N", 0.3412, 0.5025, 0.0134], ["N", 0.5036, 0.8354, 0.016], ["N", 0.4978, 0.3304, 0.0159], ["N", 0.6713, 0.6645, 0.0146], ["N", 0.8262, 0.9961, 0.0153], ["N", 0.6702, 0.1688, 0.0157], ["N", 0.8311, 0.5, 0.0149], ["N", 0.0035, 0.8396, 0.0128], ["N", 0.0052, 0.3421, 0.0139], ["Ga", 0.1673, 0.6679, 0.0589], ["Ga", 0.334, 0.0005, 0.0592], ["Ga", 0.1658, 0.1681, 0.0589], ["Ga", 0.3344, 0.4999, 0.0584], ["Ga", 0.5008, 0.8336, 0.0595], ["Ga", 0.4994, 0.3331, 0.0597], ["Ga", 0.667, 0.6663, 0.0591], ["Ga", 0.8318, 0.9985, 0.0595], ["Ga", 0.6665, 0.1665, 0.0598], ["Ga", 0.8331, 0.5001, 0.0595], ["Ga", 0.0011, 0.8344, 0.0585], ["Ga", 0.0021, 0.3352, 0.0589], ["N", 0.0, 0.5, 0.0735], ["N", 0.1667, 0.8333, 0.0735], ["N", 0.0, 0.0, 0.0735], ["N", 0.1667, 0.3333, 0.0735], ["N", 0.3333, 0.6667, 0.0735], ["N", 0.3333, 0.1667, 0.0735], ["N", 0.5, 0.5, 0.0735], ["N", 0.6667, 0.8333, 0.0735], ["N", 0.5, 0.0, 0.0735], ["N", 0.6667, 0.3333, 0.0735], ["N", 0.8333, 0.6667, 0.0735], ["N", 0.8333, 0.1667, 0.0735], ["Ga", 0.0, 0.5, 0.118], ["Ga", 0.1667, 0.8333, 0.118], ["Ga", 0.0, 0.0, 0.118], ["Ga", 0.1667, 0.3333, 0.118], ["Ga", 0.3333, 0.6667, 0.118], ["Ga", 0.3333, 0.1667, 0.118], ["Ga", 0.5, 0.5, 0.118], ["Ga", 0.6667, 0.8333, 0.118], ["Ga", 0.5, 0.0, 0.118], ["Ga", 0.6667, 0.3333, 0.118], ["Ga", 0.8333, 0.6667, 0.118], ["Ga", 0.8333, 0.1667, 0.118], ["N", 0.1667, 0.6667, 0.1325], ["N", 0.3333, 1.0, 0.1325], ["N", 0.1667, 0.1667, 0.1325], ["N", 0.3333, 0.5, 0.1325], ["N", 0.5, 0.8333, 0.1325], ["N", 0.5, 0.3333, 0.1325], ["N", 0.6667, 0.6667, 0.1325], ["N", 0.8333, 1.0, 0.1325], ["N", 0.6667, 0.1667, 0.1325], ["N", 0.8333, 0.5, 0.1325], ["N", 0.0, 0.8333, 0.1325], ["N", 1.0, 0.3333, 0.1325], ["Ga", 0.1667, 0.6667, 0.177], ["Ga", 0.3333, 1.0, 0.177], ["Ga", 0.1667, 0.1667, 0.177], ["Ga", 0.3333, 0.5, 0.177], ["Ga", 0.5, 0.8333, 0.177], ["Ga", 0.5, 0.3333, 0.177], ["Ga", 0.6667, 0.6667, 0.177], ["Ga", 0.8333, 1.0, 0.177], ["Ga", 0.6667, 0.1667, 0.177], ["Ga", 0.8333, 0.5, 0.177], ["Ga", 0.0, 0.8333, 0.177], ["Ga", 1.0, 0.3333, 0.177], ["N", 0.0, 0.5, 0.1915], ["N", 0.1667, 0.8333, 0.1915], ["N", 0.0, 0.0, 0.1915], ["N", 0.1667, 0.3333, 0.1915], ["N", 0.3333, 0.6667, 0.1915], ["N", 0.3333, 0.1667, 0.1915], ["N", 0.5, 0.5, 0.1915], ["N", 0.6667, 0.8333, 0.1915], ["N", 0.5, 0.0, 0.1915], ["N", 0.6667, 0.3333, 0.1915], ["N", 0.8333, 0.6667, 0.1915], ["N", 0.8333, 0.1667, 0.1915], ["Ga", 0.0, 0.5, 0.236], ["Ga", 0.1667, 0.8333, 0.236], ["Ga", 0.0, 0.0, 0.236], ["Ga", 0.1667, 0.3333, 0.236], ["Ga", 0.3333, 0.6667, 0.236], ["Ga", 0.3333, 0.1667, 0.236], ["Ga", 0.5, 0.5, 0.236], ["Ga", 0.6667, 0.8333, 0.236], ["Ga", 0.5, 0.0, 0.236], ["Ga", 0.6667, 0.3333, 0.236], ["Ga", 0.8333, 0.6667, 0.236], ["Ga", 0.8333, 0.1667, 0.236], ["N", 0.1667, 0.6667, 0.2505], ["N", 0.3333, 1.0, 0.2505], ["N", 0.1667, 0.1667, 0.2505], ["N", 0.3333, 0.5, 0.2505], ["N", 0.5, 0.8333, 0.2505], ["N", 0.5, 0.3333, 0.2505], ["N", 0.6667, 0.6667, 0.2505], ["N", 0.8333, 1.0, 0.2505], ["N", 0.6667, 0.1667, 0.2505], ["N", 0.8333, 0.5, 0.2505], ["N", 0.0, 0.8333, 0.2505], ["N", 1.0, 0.3333, 0.2505], ["H", 0.3333, 1.0, 0.2737], ["H", 0.1667, 0.1667, 0.2737], ["H", 0.3333, 0.5, 0.2737], ["H", 0.5, 0.8333, 0.2737], ["H", 0.6667, 0.6667, 0.2737], ["H", 0.6667, 0.1667, 0.2737], ["H", 0.8333, 0.5, 0.2737], ["H", 0.0, 0.8333, 0.2737], ["H", 1.0, 0.3333, 0.2737], ["Lu", 0.8705, 0.5943, 0.6955], ["Lu", 0.2423, 0.8734, 0.8176], ["O", 0.1509, 0.4213, 0.8247], ["O", 0.3851, 0.1748, 0.6808], ["B", 0.5574, 0.0516, 0.7879], ["B", 0.0297, 0.3294, 0.8076], ["O", 0.4055, 0.8438, 0.8436], ["O", 0.5156, 0.0039, 0.9599], ["O", 0.0217, 0.1281, 0.7313], ["O", 0.492, 0.9771, 0.6752], ["Lu", 0.3038, 0.3177, 0.9255], ["O", 0.3604, 0.4709, 0.7975], ["O", 0.3214, 0.7185, 0.9023], ["O", 0.6961, 0.3905, 0.684], ["O", 0.9193, 0.3514, 0.8068], ["O", 0.643, 0.3197, 0.8605], ["Lu", 0.6935, 0.3749, 0.8116], ["O", 0.8764, 0.8333, 0.9014], ["O", 0.114, 0.4432, 0.8907], ["Lu", 0.9698, 0.7685, 0.7652], ["O", 0.2652, 0.9928, 0.7175], ["O", 0.6484, 0.9762, 0.8505], ["O", 0.0043, 0.4961, 0.6797], ["O", 0.4197, 0.9524, 0.7879], ["B", 0.5628, 0.3542, 0.946], ["Lu", 0.2929, 0.404, 0.7157], ["O", 0.1065, 0.4404, 0.7347], ["Lu", 0.1688, 0.1491, 0.7686], ["Lu", 0.8098, 0.9668, 0.8761], ["Lu", 0.533, 0.094, 0.8574], ["B", 0.2639, 0.5087, 0.8054], ["O", 0.644, 0.3078, 0.9599], ["O", 0.9156, 0.2075, 0.89], ["B", 0.9421, 0.9211, 0.8248], ["O", 0.9507, 0.0111, 0.9576], ["B", 0.9509, 0.6226, 0.9424], ["O", 0.8207, 0.7311, 0.6731], ["B", 0.6797, 0.634, 0.7598], ["O", 0.2078, 0.0427, 0.9039], ["O", 0.3038, 0.1737, 0.9607], ["O", 0.077, 0.9917, 0.674], ["O", 0.9776, 0.6062, 0.7353], ["O", 0.7095, 0.3778, 0.7623], ["Lu", 0.1842, 0.1073, 0.8568], ["Lu", 0.5749, 0.6986, 0.711], ["O", 0.1537, 0.2522, 0.8878], ["O", 0.9431, 0.9419, 0.7907], ["O", 0.3643, 0.6079, 0.73], ["O", 0.8664, 0.5565, 0.8325], ["B", 0.7096, 0.4171, 0.8835], ["O", 0.196, 0.8781, 0.9578], ["O", 0.6336, 0.0233, 0.7672], ["O", 0.3428, 0.7232, 0.6756], ["O", 0.7611, 0.6384, 0.7835], ["O", 0.162, 0.3258, 0.6777], ["B", 0.4415, 0.8487, 0.6882], ["B", 0.2473, 0.9205, 0.745], ["O", 0.8211, 0.1221, 0.6785], ["B", 0.0739, 0.8846, 0.6917], ["O", 0.4468, 0.5997, 0.8556], ["O", 0.0547, 0.8889, 0.8335], ["O", 0.5486, 0.4651, 0.9583], ["B", 0.4937, 0.6261, 0.8849], ["Lu", 0.0463, 0.9048, 0.9326], ["Lu", 0.5105, 0.8413, 0.9304], ["O", 0.8081, 0.8023, 0.8382], ["O", 0.009, 0.6824, 0.9154], ["B", 0.0562, 0.2988, 0.8887], ["O", 0.3335, 0.0473, 0.8458], ["Lu", 0.9824, 0.2988, 0.7008], ["O", 0.9726, 0.0456, 0.842], ["B", 0.5376, 0.872, 0.8351], ["B", 0.3854, 0.3654, 0.8089], ["O", 0.4835, 0.8535, 0.7175], ["Lu", 0.7459, 0.2066, 0.9231], ["Lu", 0.3788, 0.0586, 0.9334], ["O", 0.6575, 0.8449, 0.6757], ["O", 0.6357, 0.7736, 0.9591], ["Lu", 0.1778, 0.5622, 0.9328], ["O", 0.8343, 0.2287, 0.7371], ["O", 0.4937, 0.2929, 0.9199], ["O", 0.8594, 0.1696, 0.9614], ["O", 0.3465, 0.6931, 0.9604], ["O", 0.3588, 0.2939, 0.7439], ["O", 0.8645, 0.6679, 0.9565], ["O", 0.1017, 0.6784, 0.8463], ["Lu", 0.9179, 0.7091, 0.8697], ["O", 0.5463, 0.0589, 0.9043], ["O", 0.7647, 0.0006, 0.9246], ["Lu", 0.4423, 0.7787, 0.7669], ["O", 0.5067, 0.1402, 0.7215], ["O", 0.1897, 0.9562, 0.7691], ["O", 0.0427, 0.6603, 0.7941], ["O", 0.4754, 0.5017, 0.6843], ["O", 0.5822, 0.6713, 0.7649], ["O", 0.7435, 0.9111, 0.7323], ["Lu", 0.6117, 0.653, 0.8178], ["Lu", 0.5726, 0.3562, 0.7266], ["O", 0.282, 0.6338, 0.7989], ["O", 0.7861, 0.3967, 0.9047], ["Lu", 0.8517, 0.0637, 0.7672], ["O", 0.2793, 0.2337, 0.8129], ["O", 0.5242, 0.4172, 0.8137], ["O", 0.447, 0.5308, 0.908], ["O", 0.61, 0.1548, 0.8091], ["O", 0.2526, 0.8021, 0.746], ["O", 0.7108, 0.5459, 0.8841], ["Lu", 0.6793, 0.6569, 0.9259], ["B", 0.3863, 0.0993, 0.7049], ["O", 0.6034, 0.7578, 0.8931], ["Lu", 0.6533, 0.0655, 0.7151], ["Lu", 0.18, 0.6368, 0.7137], ["Lu", 0.2546, 0.6202, 0.8605], ["O", 0.04, 0.239, 0.7884], ["O", 0.5617, 0.8129, 0.8103], ["Lu", 0.8782, 0.9537, 0.6964], ["Lu", 0.9235, 0.4217, 0.761], ["B", 0.8581, 0.0552, 0.9477], ["O", 0.108, 0.7894, 0.6787], ["B", 0.0012, 0.6208, 0.8232], ["O", 0.9929, 0.8473, 0.7179], ["O", 0.9911, 0.5382, 0.9579], ["O", 0.6991, 0.5992, 0.7304], ["O", 0.1899, 0.3825, 0.9552]]}, "structure_after_r2scan": {"lattice_angstrom": [[9.567, 5.524, 0.0], [-9.567, 5.524, 0.0], [0.0, 0.0, 44.023]], "sites_fractional": [["Ga", 0.9986, 0.4965, 0.6373], ["Ga", 0.1587, 0.8248, 0.6369], ["Ga", 0.0143, 0.9981, 0.6336], ["Ga", 0.1658, 0.3322, 0.6365], ["Ga", 0.335, 0.6724, 0.6344], ["Ga", 0.3357, 0.1648, 0.6399], ["Ga", 0.494, 0.4979, 0.6416], ["Ga", 0.664, 0.8297, 0.6352], ["Ga", 0.4977, 0.9992, 0.634], ["Ga", 0.6669, 0.3407, 0.6422], ["Ga", 0.8262, 0.676, 0.6339], ["Ga", 0.8271, 0.156, 0.6369], ["N", 0.1633, 0.6628, 0.6221], ["N", 0.3263, 0.9954, 0.6234], ["N", 0.175, 0.1706, 0.6224], ["N", 0.332, 0.5019, 0.6236], ["N", 0.5013, 0.8358, 0.62], ["N", 0.4997, 0.3345, 0.6252], ["N", 0.6526, 0.659, 0.6212], ["N", 0.8402, 0.996, 0.6227], ["N", 0.6662, 0.1717, 0.6243], ["N", 0.8329, 0.5042, 0.6244], ["N", 0.0009, 0.8297, 0.6195], ["N", 0.9944, 0.3274, 0.6231], ["Ga", 0.1658, 0.6662, 0.578], ["Ga", 0.3314, 0.9997, 0.5787], ["Ga", 0.1691, 0.168, 0.5782], ["Ga", 0.3346, 0.5004, 0.5789], ["Ga", 0.5004, 0.8335, 0.577], ["Ga", 0.5006, 0.3344, 0.5802], ["Ga", 0.6635, 0.6647, 0.5779], ["Ga", 0.8343, 0.9995, 0.5782], ["Ga", 0.6672, 0.1691, 0.5791], ["Ga", 0.8328, 0.4998, 0.5794], ["Ga", 0.0003, 0.8326, 0.5766], ["Ga", 0.9994, 0.3327, 0.5786], ["N", 0.0, 0.5, 0.5638], ["N", 0.1667, 0.8333, 0.5638], ["N", 0.0, 0.0, 0.5638], ["N", 0.1667, 0.3333, 0.5638], ["N", 0.3333, 0.6667, 0.5638], ["N", 0.3333, 0.1667, 0.5638], ["N", 0.5, 0.5, 0.5638], ["N", 0.6667, 0.8333, 0.5638], ["N", 0.5, 0.0, 0.5638], ["N", 0.6667, 0.3333, 0.5638], ["N", 0.8333, 0.6667, 0.5638], ["N", 0.8333, 0.1667, 0.5638], ["Ga", 0.0, 0.5, 0.5194], ["Ga", 0.1667, 0.8333, 0.5194], ["Ga", 0.0, 0.0, 0.5194], ["Ga", 0.1667, 0.3333, 0.5194], ["Ga", 0.3333, 0.6667, 0.5194], ["Ga", 0.3333, 0.1667, 0.5194], ["Ga", 0.5, 0.5, 0.5194], ["Ga", 0.6667, 0.8333, 0.5194], ["Ga", 0.5, 0.0, 0.5194], ["Ga", 0.6667, 0.3333, 0.5194], ["Ga", 0.8333, 0.6667, 0.5194], ["Ga", 0.8333, 0.1667, 0.5194], ["N", 0.1667, 0.6667, 0.5048], ["N", 0.3333, 1.0, 0.5048], ["N", 0.1667, 0.1667, 0.5048], ["N", 0.3333, 0.5, 0.5048], ["N", 0.5, 0.8333, 0.5048], ["N", 0.5, 0.3333, 0.5048], ["N", 0.6667, 0.6667, 0.5048], ["N", 0.8333, 1.0, 0.5048], ["N", 0.6667, 0.1667, 0.5048], ["N", 0.8333, 0.5, 0.5048], ["N", 0.0, 0.8333, 0.5048], ["N", 1.0, 0.3333, 0.5048], ["Ga", 0.1667, 0.6667, 0.4604], ["Ga", 0.3333, 1.0, 0.4604], ["Ga", 0.1667, 0.1667, 0.4604], ["Ga", 0.3333, 0.5, 0.4604], ["Ga", 0.5, 0.8333, 0.4604], ["Ga", 0.5, 0.3333, 0.4604], ["Ga", 0.6667, 0.6667, 0.4604], ["Ga", 0.8333, 1.0, 0.4604], ["Ga", 0.6667, 0.1667, 0.4604], ["Ga", 0.8333, 0.5, 0.4604], ["Ga", 0.0, 0.8333, 0.4604], ["Ga", 1.0, 0.3333, 0.4604], ["N", 0.0, 0.5, 0.4458], ["N", 0.1667, 0.8333, 0.4458], ["N", 0.0, 0.0, 0.4458], ["N", 0.1667, 0.3333, 0.4458], ["N", 0.3333, 0.6667, 0.4458], ["N", 0.3333, 0.1667, 0.4458], ["N", 0.5, 0.5, 0.4458], ["N", 0.6667, 0.8333, 0.4458], ["N", 0.5, 0.0, 0.4458], ["N", 0.6667, 0.3333, 0.4458], ["N", 0.8333, 0.6667, 0.4458], ["N", 0.8333, 0.1667, 0.4458], ["Ga", 0.0, 0.5, 0.4014], ["Ga", 0.1667, 0.8333, 0.4014], ["Ga", 0.0, 0.0, 0.4014], ["Ga", 0.1667, 0.3333, 0.4014], ["Ga", 0.3333, 0.6667, 0.4014], ["Ga", 0.3333, 0.1667, 0.4014], ["Ga", 0.5, 0.5, 0.4014], ["Ga", 0.6667, 0.8333, 0.4014], ["Ga", 0.5, 0.0, 0.4014], ["Ga", 0.6667, 0.3333, 0.4014], ["Ga", 0.8333, 0.6667, 0.4014], ["Ga", 0.8333, 0.1667, 0.4014], ["N", 0.1667, 0.6667, 0.3868], ["N", 0.3333, 1.0, 0.3868], ["N", 0.1667, 0.1667, 0.3868], ["N", 0.3333, 0.5, 0.3868], ["N", 0.5, 0.8333, 0.3868], ["N", 0.5, 0.3333, 0.3868], ["N", 0.6667, 0.6667, 0.3868], ["N", 0.8333, 1.0, 0.3868], ["N", 0.6667, 0.1667, 0.3868], ["N", 0.8333, 0.5, 0.3868], ["N", 0.0, 0.8333, 0.3868], ["N", 1.0, 0.3333, 0.3868], ["H", 0.3333, 1.0, 0.3637], ["H", 0.1667, 0.1667, 0.3637], ["H", 0.3333, 0.5, 0.3637], ["H", 0.5, 0.8333, 0.3637], ["H", 0.6667, 0.6667, 0.3637], ["H", 0.6667, 0.1667, 0.3637], ["H", 0.8333, 0.5, 0.3637], ["H", 0.0, 0.8333, 0.3637], ["H", 1.0, 0.3333, 0.3637], ["Ga", 0.9992, 0.506, 0.001], ["Ga", 0.176, 0.8409, 0.9986], ["Ga", 0.9943, 0.0044, 0.001], ["Ga", 0.1715, 0.3408, 0.9964], ["Ga", 0.3383, 0.6698, 0.0008], ["Ga", 0.3272, 0.1665, 0.0018], ["Ga", 0.5083, 0.4964, 0.9995], ["Ga", 0.66, 0.8226, 0.9992], ["Ga", 0.5038, 0.9992, 0.0011], ["Ga", 0.6635, 0.3284, 0.0021], ["Ga", 0.8375, 0.6667, 0.0003], ["Ga", 0.837, 0.1686, 0.0032], ["N", 0.1677, 0.6702, 0.0145], ["N", 0.3378, 0.0041, 0.0153], ["N", 0.1598, 0.1706, 0.0145], ["N", 0.3412, 0.5008, 0.0133], ["N", 0.5029, 0.8334, 0.016], ["N", 0.4982, 0.3296, 0.016], ["N", 0.6712, 0.663, 0.0147], ["N", 0.8257, 0.9945, 0.0152], ["N", 0.6705, 0.1674, 0.0158], ["N", 0.8309, 0.4986, 0.0149], ["N", 0.003, 0.8382, 0.013], ["N", 0.0055, 0.341, 0.0137], ["Ga", 0.1673, 0.6679, 0.0587], ["Ga", 0.334, 0.0004, 0.059], ["Ga", 0.1655, 0.1679, 0.0587], ["Ga", 0.3345, 0.4996, 0.058], ["Ga", 0.5007, 0.8335, 0.0593], ["Ga", 0.4995, 0.3331, 0.0595], ["Ga", 0.667, 0.6661, 0.0589], ["Ga", 0.8316, 0.9982, 0.0593], ["Ga", 0.6665, 0.1663, 0.0596], ["Ga", 0.833, 0.5, 0.0593], ["Ga", 0.001, 0.8343, 0.0583], ["Ga", 0.0022, 0.3352, 0.0586], ["N", 0.0, 0.5, 0.0735], ["N", 0.1667, 0.8333, 0.0735], ["N", 0.0, 0.0, 0.0735], ["N", 0.1667, 0.3333, 0.0735], ["N", 0.3333, 0.6667, 0.0735], ["N", 0.3333, 0.1667, 0.0735], ["N", 0.5, 0.5, 0.0735], ["N", 0.6667, 0.8333, 0.0735], ["N", 0.5, 0.0, 0.0735], ["N", 0.6667, 0.3333, 0.0735], ["N", 0.8333, 0.6667, 0.0735], ["N", 0.8333, 0.1667, 0.0735], ["Ga", 0.0, 0.5, 0.118], ["Ga", 0.1667, 0.8333, 0.118], ["Ga", 0.0, 0.0, 0.118], ["Ga", 0.1667, 0.3333, 0.118], ["Ga", 0.3333, 0.6667, 0.118], ["Ga", 0.3333, 0.1667, 0.118], ["Ga", 0.5, 0.5, 0.118], ["Ga", 0.6667, 0.8333, 0.118], ["Ga", 0.5, 0.0, 0.118], ["Ga", 0.6667, 0.3333, 0.118], ["Ga", 0.8333, 0.6667, 0.118], ["Ga", 0.8333, 0.1667, 0.118], ["N", 0.1667, 0.6667, 0.1325], ["N", 0.3333, 1.0, 0.1325], ["N", 0.1667, 0.1667, 0.1325], ["N", 0.3333, 0.5, 0.1325], ["N", 0.5, 0.8333, 0.1325], ["N", 0.5, 0.3333, 0.1325], ["N", 0.6667, 0.6667, 0.1325], ["N", 0.8333, 1.0, 0.1325], ["N", 0.6667, 0.1667, 0.1325], ["N", 0.8333, 0.5, 0.1325], ["N", 0.0, 0.8333, 0.1325], ["N", 1.0, 0.3333, 0.1325], ["Ga", 0.1667, 0.6667, 0.177], ["Ga", 0.3333, 1.0, 0.177], ["Ga", 0.1667, 0.1667, 0.177], ["Ga", 0.3333, 0.5, 0.177], ["Ga", 0.5, 0.8333, 0.177], ["Ga", 0.5, 0.3333, 0.177], ["Ga", 0.6667, 0.6667, 0.177], ["Ga", 0.8333, 1.0, 0.177], ["Ga", 0.6667, 0.1667, 0.177], ["Ga", 0.8333, 0.5, 0.177], ["Ga", 0.0, 0.8333, 0.177], ["Ga", 1.0, 0.3333, 0.177], ["N", 0.0, 0.5, 0.1915], ["N", 0.1667, 0.8333, 0.1915], ["N", 0.0, 0.0, 0.1915], ["N", 0.1667, 0.3333, 0.1915], ["N", 0.3333, 0.6667, 0.1915], ["N", 0.3333, 0.1667, 0.1915], ["N", 0.5, 0.5, 0.1915], ["N", 0.6667, 0.8333, 0.1915], ["N", 0.5, 0.0, 0.1915], ["N", 0.6667, 0.3333, 0.1915], ["N", 0.8333, 0.6667, 0.1915], ["N", 0.8333, 0.1667, 0.1915], ["Ga", 0.0, 0.5, 0.236], ["Ga", 0.1667, 0.8333, 0.236], ["Ga", 0.0, 0.0, 0.236], ["Ga", 0.1667, 0.3333, 0.236], ["Ga", 0.3333, 0.6667, 0.236], ["Ga", 0.3333, 0.1667, 0.236], ["Ga", 0.5, 0.5, 0.236], ["Ga", 0.6667, 0.8333, 0.236], ["Ga", 0.5, 0.0, 0.236], ["Ga", 0.6667, 0.3333, 0.236], ["Ga", 0.8333, 0.6667, 0.236], ["Ga", 0.8333, 0.1667, 0.236], ["N", 0.1667, 0.6667, 0.2505], ["N", 0.3333, 1.0, 0.2505], ["N", 0.1667, 0.1667, 0.2505], ["N", 0.3333, 0.5, 0.2505], ["N", 0.5, 0.8333, 0.2505], ["N", 0.5, 0.3333, 0.2505], ["N", 0.6667, 0.6667, 0.2505], ["N", 0.8333, 1.0, 0.2505], ["N", 0.6667, 0.1667, 0.2505], ["N", 0.8333, 0.5, 0.2505], ["N", 0.0, 0.8333, 0.2505], ["N", 1.0, 0.3333, 0.2505], ["H", 0.3333, 1.0, 0.2737], ["H", 0.1667, 0.1667, 0.2737], ["H", 0.3333, 0.5, 0.2737], ["H", 0.5, 0.8333, 0.2737], ["H", 0.6667, 0.6667, 0.2737], ["H", 0.6667, 0.1667, 0.2737], ["H", 0.8333, 0.5, 0.2737], ["H", 0.0, 0.8333, 0.2737], ["H", 1.0, 0.3333, 0.2737], ["Lu", 0.8661, 0.589, 0.696], ["Lu", 0.2336, 0.8639, 0.8175], ["O", 0.1447, 0.4144, 0.8246], ["O", 0.3796, 0.1719, 0.6809], ["B", 0.5483, 0.0439, 0.7881], ["B", 0.0223, 0.32, 0.808], ["O", 0.3969, 0.8343, 0.8435], ["O", 0.5135, 0.9984, 0.9601], ["O", 0.0172, 0.1252, 0.7311], ["O", 0.4903, 0.9759, 0.6753], ["Lu", 0.2961, 0.3043, 0.9242], ["O", 0.3523, 0.4612, 0.797], ["O", 0.3166, 0.7068, 0.9019], ["O", 0.6916, 0.3845, 0.6839], ["O", 0.9108, 0.3404, 0.8074], ["O", 0.6358, 0.3109, 0.861], ["Lu", 0.6847, 0.3666, 0.8117], ["O", 0.8727, 0.8278, 0.9009], ["O", 0.1044, 0.4341, 0.8903], ["Lu", 0.9626, 0.7607, 0.7653], ["O", 0.2571, 0.9924, 0.718], ["O", 0.6393, 0.967, 0.8508], ["O", 0.0005, 0.4915, 0.6797], ["O", 0.4112, 0.9439, 0.7881], ["B", 0.5632, 0.3506, 0.9463], ["Lu", 0.2888, 0.3991, 0.716], ["O", 0.1024, 0.4365, 0.7352], ["Lu", 0.163, 0.142, 0.7682], ["Lu", 0.8016, 0.9577, 0.8757], ["Lu", 0.5237, 0.0841, 0.8573], ["B", 0.2564, 0.4997, 0.8048], ["O", 0.6414, 0.2999, 0.9601], ["O", 0.9061, 0.1974, 0.8894], ["B", 0.9333, 0.9125, 0.8246], ["O", 0.9481, 0.0052, 0.9578], ["B", 0.9506, 0.6217, 0.9425], ["O", 0.8195, 0.7265, 0.6731], ["B", 0.6743, 0.6274, 0.7598], ["O", 0.2085, 0.0516, 0.9049], ["O", 0.305, 0.1728, 0.9613], ["O", 0.0719, 0.9878, 0.6742], ["O", 0.975, 0.6017, 0.7353], ["O", 0.7051, 0.372, 0.7625], ["Lu", 0.1751, 0.0993, 0.8562], ["Lu", 0.5706, 0.6937, 0.7111], ["O", 0.1438, 0.2439, 0.8869], ["O", 0.9348, 0.933, 0.7907], ["O", 0.3601, 0.6039, 0.7294], ["O", 0.8575, 0.5459, 0.8326], ["B", 0.7045, 0.4074, 0.8841], ["O", 0.1928, 0.8778, 0.9579], ["O", 0.6265, 0.0175, 0.7674], ["O", 0.3408, 0.7223, 0.6756], ["O", 0.7544, 0.6311, 0.7836], ["O", 0.1579, 0.3228, 0.6776], ["B", 0.4405, 0.8472, 0.6884], ["B", 0.241, 0.9165, 0.745], ["O", 0.8153, 0.1201, 0.6786], ["B", 0.0688, 0.8804, 0.6919], ["O", 0.44, 0.5898, 0.8555], ["O", 0.0463, 0.8807, 0.8336], ["O", 0.5565, 0.4651, 0.9587], ["B", 0.4867, 0.6154, 0.8848], ["Lu", 0.0433, 0.9022, 0.9314], ["Lu", 0.5043, 0.833, 0.9299], ["O", 0.7996, 0.7941, 0.8383], ["O", 0.0064, 0.6796, 0.9152], ["B", 0.0464, 0.29, 0.888], ["O", 0.3229, 0.0353, 0.8468], ["Lu", 0.9785, 0.2931, 0.7018], ["O", 0.964, 0.0379, 0.8416], ["B", 0.5292, 0.8629, 0.8351], ["B", 0.3781, 0.3573, 0.8087], ["O", 0.484, 0.8514, 0.7174], ["Lu", 0.7379, 0.1949, 0.9231], ["Lu", 0.3777, 0.0559, 0.9335], ["O", 0.6552, 0.8405, 0.6757], ["O", 0.6293, 0.7659, 0.9594], ["Lu", 0.1739, 0.5531, 0.9323], ["O", 0.8304, 0.2235, 0.738], ["O", 0.4922, 0.2888, 0.9205], ["O", 0.8561, 0.1633, 0.9613], ["O", 0.3408, 0.6883, 0.9604], ["O", 0.3545, 0.2889, 0.744], ["O", 0.8639, 0.6665, 0.9567], ["O", 0.0933, 0.6679, 0.8461], ["Lu", 0.9121, 0.7009, 0.8692], ["O", 0.5382, 0.0475, 0.9043], ["O", 0.7607, 0.9913, 0.9248], ["Lu", 0.4361, 0.772, 0.7667], ["O", 0.4985, 0.136, 0.7219], ["O", 0.1828, 0.9481, 0.7696], ["O", 0.0322, 0.6479, 0.7939], ["O", 0.4723, 0.4972, 0.6842], ["O", 0.575, 0.6629, 0.7648], ["O", 0.7399, 0.9043, 0.7331], ["Lu", 0.6041, 0.6452, 0.8174], ["Lu", 0.5681, 0.3527, 0.7272], ["O", 0.2752, 0.6253, 0.7982], ["O", 0.7814, 0.3849, 0.9049], ["Lu", 0.844, 0.0567, 0.7679], ["O", 0.2727, 0.2244, 0.8126], ["O", 0.5163, 0.4099, 0.8146], ["O", 0.4418, 0.5195, 0.908], ["O", 0.5998, 0.1469, 0.8092], ["O", 0.2513, 0.8008, 0.7448], ["O", 0.7085, 0.5372, 0.8853], ["Lu", 0.6758, 0.6507, 0.9256], ["B", 0.3785, 0.0968, 0.7053], ["O", 0.5965, 0.7481, 0.8933], ["Lu", 0.6476, 0.0663, 0.7159], ["Lu", 0.1766, 0.6323, 0.7134], ["Lu", 0.2478, 0.6106, 0.8598], ["O", 0.0345, 0.2313, 0.7884], ["O", 0.5547, 0.8053, 0.8102], ["Lu", 0.8738, 0.9504, 0.6972], ["Lu", 0.9216, 0.4187, 0.7618], ["B", 0.8545, 0.0479, 0.9477], ["O", 0.1059, 0.7869, 0.6789], ["B", 0.9922, 0.6096, 0.8232], ["O", 0.988, 0.8425, 0.7181], ["O", 0.9923, 0.5383, 0.9581], ["O", 0.6957, 0.5949, 0.7303], ["O", 0.1881, 0.3749, 0.9548]]}, "definitions": "The barrier for holes is the channel's valence edge less the insulator's, and that for electrons is the insulator's conduction edge less the channel's. By our own rule, the glass's valence edge passes over one filled level for every 20 anions, which in oxides usually puts it 0.2 to 0.7 eV under the highest, and with nitrogen can put it further. Its conduction edge passes over up to as many empty levels that are spread over fewer than ten atoms.", "run_times": ["r²SCAN and HSE06 on the channel's crystal (4 atoms): 11 s on 16 vCPUs (Intel Xeon).", "melt, quench and vibrations of the glass with PET-MAD, 6 runs (110 atoms): 1,332 to 1,595 s each on 4 vCPUs (Intel Xeon).", "r²SCAN relaxation of the glass in the DFT code, 6 runs (110 atoms): 280 to 858 s each on 16 vCPUs (AMD EPYC, Intel Xeon).", "levels of the glass in the DFT code, once with HSE06 and twice with dielectric-dependent PBE0, 6 runs (110 atoms): 381 to 965 s each on 16 vCPUs (AMD EPYC).", "melt and quench of the insulator on the channel with PET-MAD, 10 runs (292 atoms): 625 to 1,617 s each on 16 vCPUs (AMD EPYC, Intel Xeon).", "r²SCAN relaxation of the stack in the DFT code, 10 runs (382 atoms): 405 to 1,463 s each on 16 vCPUs (AMD EPYC, Intel Xeon)."]}